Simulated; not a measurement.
{"formula": "Cu5PtCl12", "space_group": "C2/m", "property": "magnetic ground state among collinear orders", "method": {"name": "r²SCAN+U+rVV10 (U = 3 eV on Cu)", "program": "dft", "known_error": "It can choose the wrong order, or give one to a crystal that really has none, and on three antiferromagnets of divalent Cu in our tests, r²SCAN with a U made the strongest coupling 1.3 to 1.9 times the measured one. Its competing phases and elements may have used any of our builds. Put on one zero, their energies agreed within 0.13 meV per atom in nine of ten, but about one magnetic run in fifty ended in another state."}, "notes": ["The moments are spins alone, and a site's is that within a sphere whose radius is about 0.4 of its atom's shortest bond.", "A label such as Cu1 counts that element's sites, in the structure's order.", "The values with spin–orbit coupling rest on a further run, with no atom moved and the spins started along c. All the others leave it out.", "In our tests on five chlorides and bromides, the gap in r²SCAN with a U was up to 1.5 eV too narrow.", "Where Cu is beyond divalent, the gap and the moments can be false: r²SCAN with a U gave both to LaCuO₃, whose films are paramagnetic metals (Wang et al., arXiv:2504.07369, 2025)."], "caution": "Some of these results are doubtful; see the notes after them.", "values": {"magnetic_order": "ferromagnetic", "kind_of_order_is_decided_in_this_method": false, "net_moment_μB_per_formula_unit": 3.0, "magnetisation_T": 0.093, "site_moments_μB": {"Cu1": 0.58, "Cu2": 0.57, "Cu3": 0.03, "Cl2": 0.16, "Cl4": 0.16}, "with_spin_orbit": {"sizes_of_spin_moments_μB": {"Cu": {"from": 0.03, "to": 0.58}, "Cl": {"from": 0.01, "to": 0.16}}, "net_spin_moment_μB_per_formula_unit": 3.0}, "without_it_on_the_same_k_points": {"sizes_of_spin_moments_μB": {"Cu": {"from": 0.03, "to": 0.58}, "Cl": {"from": 0.01, "to": 0.16}}, "net_spin_moment_μB_per_formula_unit": 3.0}, "list_of_orders": [{"order": "spins opposed in none of the Cu2–Cu2 pairs at 3.38 Å, half of the Cu1–Cu2 pairs at 3.38 Å, half at 3.68 Å and half at 11.51 Å", "energy_meV_per_magnetic_atom": 0.0}, {"order": "parallel spins", "energy_meV_per_magnetic_atom": 0}, {"order": "spins opposed in none of the Cu2–Cu2 pairs at 3.38 Å, none of the Cu1–Cu2 pairs at 3.38 Å, all at 3.68 Å and all at 11.51 Å", "energy_meV_per_magnetic_atom": 0.1}, {"order": "spins opposed in all of the Cu2–Cu2 pairs at 3.38 Å, half of the Cu1–Cu2 pairs at 3.38 Å, half at 3.68 Å and half at 11.51 Å", "energy_meV_per_magnetic_atom": 5.1}]}, "structure": {"cell": {"a": 6.532, "b": 10.145, "c": 11.686, "beta": 103.37}, "sites": [["Cu", "2a", 0, 0, 0], ["Cu", "4g", 0, 0.3334, 0], ["Cu", "4h", 0, 0.1626, 0.5], ["Pt", "2d", 0, 0.5, 0.5], ["Cl", "4i", 0.1501, 0, 0.3913], ["Cl", "4i", 0.3275, 0, 0.8817], ["Cl", "8j", 0.0889, 0.3385, 0.3784], ["Cl", "8j", 0.1686, 0.1671, 0.1195]], "relaxed_in": "r²SCAN+U+rVV10 (U = 3 eV on Cu)", "starting_structure": "a calculated one from the Alexandria database"}, "ground_state": {"method": "r²SCAN+U+rVV10", "program": "dft", "energy_above_hull_meV_per_atom": 23}, "notes_on_the_results": {"notes": ["By their coarse meshes of k-points, the list's energies can be several meV off.", "The crystal's relaxation moved far from the starting structure.", "The magnetic order is undecided, since the lowest states are too close to rank with confidence. One of them has opposed spins and no net moment, and the values are for another.", "No state is clearly lower than this one, of those found from 23 collinear starts. The list's distances and energies, per magnetic atom, are from rougher runs with fewer k-points, on the structure relaxed from parallel spins. With the two compared states relaxed and with the full k-points, the best other state lies 0.2 meV per magnetic atom lower. That is so slight that parallel spins are shown by convention. The list leaves out further states, from +0.4 up. The atoms that count as magnetic here are 3/5 of the Cu.", "The electrons with a U may settle in several states, and this is the lowest that a search found in this cell."]}}